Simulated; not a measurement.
{"series": "Loss of NH2 from Hf(NH2)ₙCl₄₋ₙ as a radical, in the gas", "what_changes": "the number of NH2 ligands, n", "about": "These values are gathered from the members' own records, and the series may have further members that aren't given here. A pair of members is compared in the methods that have both. The methods disagree on it if two put it in opposite orders, each by more than any stated margin, and it's otherwise too close to tell if one is within that margin. Signs are counted likewise. A percentage is null where the mean size is within the margin. Agreement between methods doesn't show that they're right.", "quantities": [{"quantity": "the reaction's enthalpy at 298 K, in kJ/mol", "methods_and_checks": ["Single points, in Gaussian bases, on PBE0-D3(BJ) structures, with shared vibrational and spin–orbit terms. CCSD(T) is in a triple-zeta basis, with MP2's correction to quadruple zeta. A member may never have been made. The check that follows covers only the members that are marked as within it. On 30 measured transition metals' bond enthalpies (nearly all to F, Cl or methyl, and none of them to Zr or Hf), ωB97M-V is off by a mean of 18 kJ/mol (4.8%), and passes the marks that were set beforehand."], "members": [{"member": "HfCl3(NH2)", "ωB97M-V": 446.7, "PBE0-D3(BJ)": 436.0, "r²SCAN-D4": 431.2, "ωB97M(2)": 448.6, "CCSD(T)": 446.1}, {"member": "HfCl2(NH2)2", "ωB97M-V": 444.2, "PBE0-D3(BJ)": 431.2, "r²SCAN-D4": 425.3, "ωB97M(2)": 445.2, "CCSD(T)": 442.5}, {"member": "HfCl(NH2)3", "ωB97M-V": 447.3, "PBE0-D3(BJ)": 431.2, "r²SCAN-D4": 425.1, "ωB97M(2)": 447.8, "CCSD(T)": 444.4}, {"member": "Hf(NH2)4", "ωB97M-V": 444.5, "PBE0-D3(BJ)": 424.6, "r²SCAN-D4": 418.1, "ωB97M(2)": 443.8, "CCSD(T)": 439.9}], "agreement": {"margin": 4.0, "all methods": {"on_each_member's_sign": {"agree": 4, "disagree": 0}, "on_each_pair's_order": {"agree": 0, "disagree": 0, "too_close_to_tell": 6}}, "PBE0-D3(BJ) against ωB97M-V": {"on_each_member's_sign": {"agree": 4, "disagree": 0}, "on_each_pair's_order": {"agree": 0, "disagree": 0, "too_close_to_tell": 6}, "mean_difference": -14.9, "mean_absolute_difference_as_percent_of_the_mean_size": 3.3, "mean_absolute_difference_in_changes_between_members_as_percent_of_their_mean_size": null}, "r²SCAN-D4 against ωB97M-V": {"on_each_member's_sign": {"agree": 4, "disagree": 0}, "on_each_pair's_order": {"agree": 0, "disagree": 0, "too_close_to_tell": 6}, "mean_difference": -20.7, "mean_absolute_difference_as_percent_of_the_mean_size": 4.7, "mean_absolute_difference_in_changes_between_members_as_percent_of_their_mean_size": null}, "ωB97M(2) against ωB97M-V": {"on_each_member's_sign": {"agree": 4, "disagree": 0}, "on_each_pair's_order": {"agree": 0, "disagree": 0, "too_close_to_tell": 6}, "mean_difference": 0.675, "mean_absolute_difference_as_percent_of_the_mean_size": 0.2, "mean_absolute_difference_in_changes_between_members_as_percent_of_their_mean_size": null}, "CCSD(T) against ωB97M-V": {"on_each_member's_sign": {"agree": 4, "disagree": 0}, "on_each_pair's_order": {"agree": 0, "disagree": 0, "too_close_to_tell": 6}, "mean_difference": -2.45, "mean_absolute_difference_as_percent_of_the_mean_size": 0.5, "mean_absolute_difference_in_changes_between_members_as_percent_of_their_mean_size": null}}}, {"quantity": "the length of the bond that breaks, in Å", "methods_and_checks": ["Relaxed in PBE0-D3(BJ), in the DFT code. On 33 measured gas-phase bond lengths, PBE0-D3(BJ) is off by a mean of 0.009 Å (0.5%), and passes the marks that were set beforehand."], "members": [{"member": "HfCl3(NH2)", "PBE0-D3(BJ)": 1.981}, {"member": "HfCl2(NH2)2", "PBE0-D3(BJ)": 1.999}, {"member": "HfCl(NH2)3", "PBE0-D3(BJ)": 2.012}, {"member": "Hf(NH2)4", "PBE0-D3(BJ)": 2.033}]}]}